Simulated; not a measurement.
{"film": "amorphous In–Ga–Zn oxide (In:Ga:Zn = 2:2:1)", "defect": "one added H", "series": "Added H atoms in amorphous In–Ga–Zn oxide (In:Ga:Zn = 2:2:1), from site to site", "method": "Plane-wave PAW DFT in our DFT code, at the one k-point (¼, ¼, ¼) and at the film's own fixed lattice. r²SCAN found the structures, with the middle of a smooth cutoff at 330 eV in the searches and then at 540 eV. HSE06, DD-PBE0 and HISS are single points at those structures, at 510 eV. DD-PBE0 has 1/ε∞ = 0.278 of exact exchange, by the film's calculated ε∞, and HISS is a double range-separated hybrid. An even number of electrons was relaxed without spin, and then tested for a lower magnetic state in r²SCAN, but in the hybrids only at saddles with a narrow gap. \"HSE06, relaxed\" is no single point, but has each structure converged again in HSE06. At each charge DFT relaxed starting structures about the site, and for a full shell that stayed there a learned potential proposed more. The lowest form at the site was taken, which needn't be the lowest in the cell. Where hops were searched, it then settled, step by step, into any lower minimum that it reaches with its electrons kept, either over less than 0.2 eV or, if that minimum is no hop away, by a way no higher than its lowest hop. Values are for the settled form unless they say otherwise. H was searched throughout one sphere, of radius 3.5 Å about an O, so its forms lie at different places. At +1 it's a hydroxyl. At −1 it was searched as H⁻ on metal, and separately as a hydroxyl beside two electrons that metals trap within 4.2 Å of the H, and a level takes the lower of those in each method unless it says otherwise. That second search mostly began by drawing two metals together as the O between them made way. It had no learned potential, hops or settling, so how fast its form arises is unknown, and charge 0 wasn't started from it. A formation energy has the Fermi level at the conduction edge, counts O from ½O₂ and H from ½H₂ at rest, and has Kumagai and Oba's correction for a charge's images. A level (q/q′) is the Fermi level at which those charges tie. Levels are counted from the same method's conduction edge in the perfect cell, with its atoms at rest, so a negative one is in the gap and a positive one in the band. That edge is at Γ, from a 2×2×2 mesh. Electrons that spread over more than a quarter of the atoms are the band's, and give no value. Atoms' shares and charges, lengths and harmonic wavenumbers are r²SCAN's. A free energy adds the ideal gas and three modes for each atom that comes or goes, and no other change in the film's vibrations or edges. To see whether the glass itself had relaxed, each full shell's form was undone, with any missing O put back in the best of up to 25 holes. A form one hop away wasn't, and may include such a gain. It's the end of one of the lowest few hops, and others may end lower. In, Ga and Zn count as bonded to O within 2.65, 2.35 and 2.5 Å, and to H within 2.45, 2.2 and 2.25. A bond to O is broken or made if it passes that by 0.15 Å on both sides. Coordinates are in Å from the O, the vacant site, the H or the middle of two H.", "film's_making": "The film is modelled by 8 cubic, periodic and stoichiometric cells of 168 atoms, with no surface and no hydrogen of their own. A learned potential cooled each from a melt, at 10 K/ps from 1,900 to 700 K, at no pressure. r²SCAN relaxed the cells to zero pressure, though a cube keeps a shear stress of about 1 GPa, and aged them: it put a vacancy (neutral, and +2) or a proton at each O, or a hydride beside each metal atom, relaxed, undid that and relaxed again, and kept any form that was over 0.04 eV lower with no O–O or metal–metal bond. A wider search can still find lower ones. A sputtered or ALD film isn't made so, and its structure may differ.", "known_errors": "At 34 sites r²SCAN's search was repeated with twice the effort and another seed. Of their 60 forms, 49 kept their energy within 0.05 eV. Seven came out lower, by up to 0.4 eV (about 30% of r²SCAN's gap), and four higher, by up to 0.75. Forms in five compositions were relaxed again in cells eight times as large, in r²SCAN at the lower cutoff and with no new search. Some bare vacancies then gave their electrons to the band, and fell by 0.4 to 1.5 eV (30% of r²SCAN's gap or more), so the small cell can hold forms that a film wouldn't. They were all three neutral ones whose filled level lay within 0.3 eV of the conduction edge, three of 13 from there to 0.7, and seven of nine at +1 within 0.6, but none of 13 deeper forms. With electrons kept at the defect, 39 levels moved by 0.05 eV (root mean square; 4% of that gap), and 81 formation energies by 0.06, but 20 others, in which more than five atoms move over 0.5 Å, by 0.18 (15%). At the same structures, 16 r²SCAN levels differed in VASP by 0.04 eV, and 40 formation energies by 0.07 (root mean squares; 3 and 5% of the gap). From each method's conduction edge, 29 levels lay on average 0.57 eV higher in r²SCAN than in the RPA with G₀W₀'s edge, and 0.40 higher in HSE06 (19 and 14% of G₀W₀'s gap). DD-PBE0's and HISS's differed from the RPA's by 2 and 5% of it (root mean squares), though their gaps are 17% wider. Those tests were made before the hydroxyl was searched at −1. With about twice the starts its energy stayed within 0.05 eV at 17 of 24 sites, fell at six, by up to 0.3 eV (about 25% of r²SCAN's gap), and rose at one, by 0.4. A site then also starts from the whole cell's other minima, which lowered about one in eight, by a median of 0.3 eV and up to 1.2. Others may be missed by as much. In cells eight times as large, 20 forms with two electrons trapped beside one H were relaxed again too. Five of the nine whose filled level lay over r²SCAN's conduction edge or within 0.3 eV of it gave them to the band, but none of 11 deeper ones. With their electrons kept, their levels moved by 0.05 eV (root mean square; 3% of r²SCAN's gap). With the hydroxyl, 13 r²SCAN levels differed in VASP by 0.02 eV (2% of the gap), and 11 lay on average 0.57 eV over the RPA's, HSE06's 0.36 over, DD-PBE0's 0.04 under and HISS's 0.06 over (19, 12, 1 and 2% of G₀W₀'s gap). The correction for images puts its whole charge at the H, which by a model of two point charges lowers its level by about 0.02 eV.", "lab_check": "We found no measured thermodynamic level or formation energy of this defect in an amorphous film, so those and their trends with composition are unchecked. r²SCAN and HSE06 make H a shallow donor in crystalline ZnO, In₂O₃ and β-Ga₂O₃, as H or muonium is observed to be, while DD-PBE0 and HISS put its (+1/−1) level 0.3 eV under β-Ga₂O₃'s conduction edge. In dense amorphous InGaZnO₄ each method makes the lowest H⁺ stabler than the lowest H⁻ up to the conduction edge, in all eight cells, and in HSE06 no neutral atom was stable at any of 58 sites, as measured carriers and muons imply. A hydroxyl beside two trapped electrons, which was searched after that check, is stabler than the cell's lowest H⁺ at the edge in one of them in DD-PBE0 and HISS, and in none in r²SCAN or HSE06. With no bar set, H⁻'s filled level there (at the 50 or so sites where it stood out from the valence band) was on average 27% shallower in HSE06 than a measured state that grows with H but may be OH's, and 3 to 6% deeper in HISS and DD-PBE0. Five of hydrogen's harmonic wavenumbers in crystalline ZnO and In₂O₃ were 5.3% from measured ones in r²SCAN (root mean square, with the stretches' anharmonicity taken out), which just misses our bar of 5%. HSE06's gap of amorphous InGaZnO₄ is 21% under measured ones, and DD-PBE0's and HISS's are 8 to 9% over.", "cell": {"atoms": "In28 Ga28 Zn14 O98", "side_Å": 12.82, "film's_density_g/cm³": 5.88}, "site": "cell 5, site 70, an O that was chosen at random, apart from its cell's others, but its defect then led to a lower form of the cell, in which it needn't be a typical one", "cell's_gap_eV": {"r²SCAN": 1.24, "HSE06": 2.35, "DD-PBE0": 3.32, "HISS": 3.29, "HSE06, relaxed": 2.41}, "calculated_static_permittivity_in_the_correction": 12.5, "charges": [{"charge": "+1", "starting_structures": "62, of which 17 went to another place or bonding", "hydrogen_is": "a hydroxyl", "hydrogen": [{"nearest_O_Å": 0.988, "next_O_Å": 1.8, "between_those_O_Å": 2.76, "nearest_O's_metals": "Zn at 2.08 Å (4 O), Zn at 2.08 Å (5 O), In at 2.18 Å (5 O)", "Bader_charge_e": 0.61}], "from_the_chosen_site_Å": 1.18, "film's_change": {"furthest_move": "O by 1.44 Å", "move_over_0.5_Å": "2 O", "bonds_broken": "1 Ga–O", "bonds_made": "1 Zn–O"}, "atoms_within_3.5_Å_xyz": "H 0.00 0.00 0.00; O -0.53 -0.78 0.29; O 0.99 1.15 -0.97; Zn -0.76 -1.80 -1.51; Zn 0.62 -2.24 1.23; Ga 0.02 2.66 -0.53; In -1.69 -0.46 2.10; O 2.24 -1.76 -0.16; In 2.83 0.25 -0.34; O -1.81 2.10 -0.79; O -0.64 -0.40 -2.85; O 0.03 -1.29 2.95; O -1.66 1.61 2.32; O 2.70 0.82 1.66; In 1.16 0.70 -3.06; Zn -2.12 0.84 -2.45; O 0.82 3.24 0.97", "H's_wavenumbers_cm⁻¹": [3274, 1030, 891], "formation_energy_eV": {"r²SCAN": -1.31, "HSE06": -1.1, "DD-PBE0": -0.71, "HISS": -0.81, "HSE06, relaxed": -1.07}, "of_which_the_images'_correction_in_r²SCAN_eV": 0.11, "to_add_for_a_free_energy_eV": {"for its H, against 0.05 bar of H₂": {"100 °C": 0.44}}}, {"charge": "0", "searched_without": "any start from the hydroxyl beside trapped electrons, which with one electron may be a form too, and the lowest", "starting_structures": "2, of which 1 trapped their charge elsewhere in the film and 1 gave electrons to the conduction band", "no_form": "r²SCAN found none here, and the hybrids weren't tried."}, {"charge": "−1", "searched_as": "H⁻ on metal", "starting_structures": "45, of which 3 went to another place or bonding and 10 gave electrons to the conduction band", "hydrogen_is": "H on metal", "hydrogen": [{"nearest_O_Å": 2.676, "its_metals": "Ga at 1.58 Å (4 O)", "Bader_charge_e": -0.43}], "from_the_chosen_site_Å": 3.44, "film's_change": {"furthest_move": "O by 2.34 Å", "move_over_0.5_Å": "5 O, 1 In and 1 Zn", "bonds_broken": "2 In–O, 1 Ga–O and 2 Zn–O", "bonds_made": "5 In–O, 2 Ga–O and 1 Zn–O"}, "atoms_within_3.5_Å_xyz": "H 0.00 0.00 0.00; Ga -0.74 0.84 1.11; O -2.61 0.43 0.40; In -2.05 0.73 -1.66; O 0.77 2.14 1.54; Zn 0.91 2.63 -0.44; O -0.98 2.46 -1.10; O -0.88 -0.01 2.79; O -2.14 -1.48 -1.50; O 2.08 1.57 -1.53; In -0.79 -2.92 -0.71; O -1.61 -2.45 1.24; O 1.17 -3.03 0.05; O -0.55 0.54 -3.30; O -1.80 2.37 1.71; Ga 1.28 1.07 -3.05", "H's_wavenumbers_cm⁻¹": [1770, 749, 629], "highest_filled_Kohn–Sham_level_with_over_8%_on_H,_where_near_or_over_the_valence_edge_eV": {"DD-PBE0": -3.35, "HISS": -3.27, "HSE06, relaxed": -2.45}, "formation_energy_eV": {"r²SCAN": 0.51, "HSE06": 0.42, "DD-PBE0": -0.03, "HISS": -0.05, "HSE06, relaxed": 0.38}, "of_which_the_images'_correction_in_r²SCAN_eV": 0.06}, {"charge": "−1", "searched_as": "a hydroxyl beside two trapped electrons", "starting_structures": "99, of which 42 gave electrons to the conduction band, 5 went to another place or bonding and 12 trapped their charge elsewhere in the film", "hydrogen_is": "a hydroxyl", "hydrogen": [{"nearest_O_Å": 0.986, "next_O_Å": 1.88, "between_those_O_Å": 2.84, "nearest_O's_metals": "Zn at 2.05 Å (4 O), In at 2.21 Å (5 O), Zn at 2.21 Å (5 O)", "Bader_charge_e": 0.6}], "trapped_electrons": {"of_the_highest_filled_level": "Ga with 3 O has 27% (and gains 0.82 e), Zn with 3 O has 16% (and gains 0.30 e)", "closest_of_those_metals": "Ga–Zn at 2.50 Å, against 3.09 in the perfect film"}, "from_the_chosen_site_Å": 1.17, "film's_change": {"furthest_move": "O by 2.91 Å", "move_over_0.5_Å": "2 O and 1 Zn", "bonds_broken": "2 In–O, 1 Ga–O and 1 Zn–O", "bonds_made": "4 In–O, 1 Ga–O and 1 Zn–O"}, "atoms_within_3.5_Å_xyz": "H 0.00 0.00 0.00; O -0.46 -0.84 0.24; O 0.85 1.36 -0.99; Zn -0.88 -1.69 -1.57; In -1.76 -0.35 1.96; In 2.72 0.35 -0.57; Ga -0.21 2.86 -0.35; Zn 0.26 -2.58 1.40; O 2.45 0.84 1.45; O -0.88 -0.29 -2.94; O -1.53 1.68 2.10; O -2.05 2.21 -0.90; O -0.12 -1.31 2.89; In 0.87 0.88 -3.10; O 0.68 -2.67 -2.15", "H's_wavenumbers_cm⁻¹": [3327, 1016, 814], "trapped_electrons'_Kohn–Sham_level_eV": {"r²SCAN": -0.25, "HSE06": -0.8, "DD-PBE0": -1.65, "HISS": -1.29, "HSE06, relaxed": -0.87}, "formation_energy_eV": {"r²SCAN": 0.24, "HSE06": 0.03, "DD-PBE0": -0.37, "HISS": -0.28, "HSE06, relaxed": -0.05}, "of_which_the_images'_correction_in_r²SCAN_eV": 0.03, "to_add_for_a_free_energy_eV": {"for its H, against 0.05 bar of H₂": {"100 °C": 0.44}}, "relaxed_at_+1,_in_r²SCAN_at_the_lower_cutoff": {"over_the_form_given_at_+1_eV": 1.3, "film's_furthest_atom_from_its_first_place_Å": 2.81}}], "level_(+1/−1)_from_the_conduction_edge_eV": {"r²SCAN": 0.78, "HSE06": 0.57, "DD-PBE0": 0.17, "HISS": 0.26, "HSE06, relaxed": 0.51}, "that_level_with_each_form_at_−1_eV": {"searched as H⁻ on metal": {"r²SCAN": 0.91, "HSE06": 0.76, "DD-PBE0": 0.34, "HISS": 0.38, "HSE06, relaxed": 0.72}, "searched as a hydroxyl beside two trapped electrons": {"r²SCAN": 0.78, "HSE06": 0.57, "DD-PBE0": 0.17, "HISS": 0.26, "HSE06, relaxed": 0.51}}, "stable_charge_at_the_conduction_edge,_before_any_hop": {"r²SCAN": "+1", "HSE06": "+1", "DD-PBE0": "+1", "HISS": "+1", "HSE06, relaxed": "+1"}, "those_methods_agree_on_it": true, "repeats": [{"method": "r²SCAN in VASP 6.6.1, with its usual PAW potentials (In_d, Ga_d, Zn, O and H), at 600 eV and at the same k-point and structures. Where a filled level lies within 0.5 eV of the conduction edge, the lower of a singlet and a triplet is taken. A charged cell's PBEsol start warns of BRMIX, as it begins from neutral atoms. The gases, the alignment, the gap and the edge are VASP's own, the last two from a run at Γ alone.", "cell's_gap_eV": 1.2, "formation_energy_by_charge,_with_the_first_form_at_−1_eV": {"+1": -1.31, "−1": 0.48}, "level_(+1/−1)_with_the_first_form_at_−1,_from_the_conduction_edge_eV": 0.9}, {"method": "Exact exchange with RPA correlation in our DFT code, on r²SCAN's orbitals, with a screening cutoff of 200 eV and at the same k-point and structures. The program warns of so coarse a mesh, but in one InGaZnO₄ cell a 2×2×2 one moved a level and two barriers by under 0.01 eV (about 1% of a barrier). The gap and the edge are G₀W₀'s, on r²SCAN, with a 2×2×2 mesh and a screening cutoff of 100 eV, and the images' correction is r²SCAN's.", "cell's_gap_eV": 2.74, "level_(+1/−1)_with_the_first_form_at_−1,_from_the_conduction_edge_eV": 0.27}], "notes": ["Adding this defect and undoing it lowered the cell by 0.19 eV in r²SCAN, so the search began again from the lower cell, in which the chosen O may have moved, and all values are counted from that.", "In the first form at −1, the film doesn't go back once the defect is undone, but in r²SCAN stays 0.15 eV over where it began.", "In the second form at −1, in r²SCAN, the highest filled level lies over the conduction edge or within 0.3 eV of it, so in a larger cell the band may take its electrons.", "In the second form at −1, the film doesn't go back once the defect is undone, but in r²SCAN stays 0.93 eV over where it began."], "note_on_the_runs": "A run of rough relaxations has up to four, with the time of all and the steps of the longest.", "run_times": ["rough r²SCAN relaxations of a search, in our DFT code, 64 runs (168 to 169 atoms): 43 to 719 s each on 8 vCPUs (AMD EPYC, Intel Xeon).", "relaxations with a learned potential, and not DFT, 4 runs (169 atoms): 7 to 9 s each on one shared H100.", "r²SCAN relaxation and single point, in our DFT code, 9 runs (168 to 169 atoms): 152 to 331 s each on 8 vCPUs (AMD EPYC).", "single points in HSE06, DD-PBE0, HISS, with the search for lower states, in our DFT code, 3 runs (168 to 169 atoms): 40 to 54 s each on one H200.", "HSE06 relaxation and single point, in our DFT code, 3 runs (168 to 169 atoms): 22 to 32 s each on one H200.", "r²SCAN force constants by finite differences, in our DFT code, 3 runs (169 atoms): 226 to 401 s each on 8 vCPUs (AMD EPYC).", "the molecule H₂ in each method, in our DFT code (2 atoms): 50 s on one H200.", "rough r²SCAN relaxations of a search, in our DFT code, 27 runs (168 to 169 atoms): 153 to 1,964 s each on 4 vCPUs (AMD EPYC, Intel Xeon).", "single points in HSE06, DD-PBE0, HISS, with the search for lower states, in our DFT code (169 atoms): 73 s on one H100.", "HSE06 relaxation and single point, in our DFT code (169 atoms): 29 s on one H100.", "single point with r²SCAN, then GW, in our DFT code (168 atoms): 43 s on one H200.", "single point with r²SCAN, then the RPA, in our DFT code, 2 runs (169 atoms): 85 to 86 s each on one H200.", "single points in r²SCAN, HSE06, DD-PBE0, HISS, with the search for lower states, in our DFT code (168 atoms): 117 s on one H200.", "single points in HSE06, with the search for lower states, in our DFT code (168 atoms): 38 s on one H200."]}